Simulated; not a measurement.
{"formula": "C12H16CoN6O2S2", "space_group": "P-1", "property": "effective masses", "method": {"name": "r²SCAN+rVV10 without spin–orbit coupling or phonons, as the bare bands' conductivity masses, averaged over each edge's carriers at 300 K", "program": "The DFT code and BoltzTraP2 26.3.1"}, "notes": ["A carrier's mass is the harmonic mean over directions.", "The distance to the next band is the least at one k-point, among the states within 0.1 eV of the edge.", "A density-of-states mass is that of one band with both spins which would hold as many carriers.", "The moments are held in their order, which a real crystal may have lost at 300 K. Another order, even of nearly the same energy, can halve or double a heavy mass.", "Values are capped at 50 mₑ. A heavier mass is only rough, and the interpolation's noise can make it far too light.", "Coordinates of k are in the reciprocal axes of the conventional cell.", "The remaining notes are on the crystal's structure and ground state.", "Without a U, the gap in r²SCAN+rVV10 of a compound with moments on an open d shell can be several times too narrow.", "r²SCAN+rVV10 can choose the wrong magnetic order, or give one to a crystal that really has none."], "caution": "Some of these results are doubtful; see the notes after them.", "values": {"electron_mass_mₑ": 22, "electron_masses_by_direction_mₑ": {"at 18° from [10−1]": 12, "at 12° from [101]": 34, "at 14° from the normal to the ac plane": 45}, "electron_density_of_states_mass_mₑ": 7.1, "effective_density_of_conduction_states_at_300_K_per_cm3": 4.7e+20, "conduction_bottom_at": "zone-boundary point k = (0.5, 0, −0.5)", "distance_to_the_next_conduction_band_of_its_spin_eV": 0.1, "distance_to_the_conduction_bottom_of_the_other_spin_eV": 0.14, "hole_mass_mₑ": 20, "hole_masses_by_direction_mₑ": {"at 6° from a": 8.4, "at 8° from the normal to the ac plane": 43, "at 18° from [101]": "over 50"}, "hole_density_of_states_mass_mₑ": 10, "effective_density_of_valence_states_at_300_K_per_cm3": 8.1e+20, "valence_top_at": "Γ", "distance_to_the_next_valence_band_of_its_spin_eV": 0.08, "distance_to_the_valence_top_of_the_other_spin_eV": 0.39}, "structure": {"cell": {"a": 6.784, "b": 7.871, "c": 9.066, "alpha": 109.25, "beta": 111.58, "gamma": 98.94}, "sites": [["Co", "1a", 0, 0, 0], ["C", "2i", 0.1017, 0.309, 0.8837], ["C", "2i", 0.1167, 0.8031, 0.6885], ["C", "2i", 0.1918, 0.4889, 0.9004], ["C", "2i", 0.3128, 0.4071, 0.1769], ["C", "2i", 0.4089, 0.5869, 0.194], ["C", "2i", 0.4192, 0.2603, 0.6346], ["O", "2i", 0.3023, 0.9804, 0.1535], ["N", "2i", 0.0381, 0.8613, 0.783], ["N", "2i", 0.1597, 0.2698, 0.0236], ["N", "2i", 0.3431, 0.6269, 0.0541], ["H", "2i", -0.0206, 0.1964, 0.7589], ["H", "2i", 0.1398, 0.5222, 0.7877], ["H", "2i", 0.2868, 0.1821, 0.6507], ["H", "2i", 0.3407, 0.8643, 0.1074], ["H", "2i", 0.3579, 0.3741, 0.2896], ["H", "2i", 0.3453, 0.3176, 0.5409], ["H", "2i", 0.4426, 0.0816, 0.2404], ["H", "2i", 0.4937, 0.158, 0.5799], ["S", "2i", 0.2234, 0.7206, 0.5567]], "relaxed_in": "r²SCAN+rVV10", "starting_structure": "a measured one from the Crystallography Open Database"}, "ground_state": {"method": "r²SCAN+rVV10", "program": "dft", "energy_above_hull_meV_per_atom": 208, "magnetic_order": "ferromagnetic", "kind_of_order_is_decided_in_this_method": false}, "notes_on_the_results": {"notes": ["Holes, whose edge lies at Γ: 8.37 mₑ at 6° from a, 43.0 at 8° from the normal to the ac plane and 100 at 18° from [101], with a harmonic mean of 19.6. Their density-of-states mass, that of one band with both spins which would hold as many carriers as all their valleys do, is 10.1 mₑ. At the edge's own wavevector, the next band of its spin lies 0.28 eV lower. Among the states within 0.1 eV of the edge, that vertical distance falls to about 0.08 eV. The other spin's edge lies about 0.39 eV lower.", "HSE06 puts the conduction bottom at zone-boundary point k = (0.5, −0.5, 0), so the electrons' masses may differ from these.", "HSE06 puts the valence top at zone-boundary point k = (0, 0, 0.5), so the holes' masses may differ from these.", "The gap of these bands, 1.51 eV, is well under HSE06's, 3.00, but HSE06 can overstate the gaps of such compounds, so either may be the nearer.", "The remaining notes are on the crystal's structure and ground state.", "Its volume ends 7% smaller than in the measured structure from which it began. The calculation leaves out thermal and zero-point expansion.", "The magnetic order is undecided, since the lowest states are too close to rank with confidence.", "With one of its ions in another spin state, the crystal lies lower than in the state to which the values belong."], "on_the_method": {"known_error": "We have no test on magnets or on crystals of molecules or on bands as narrow as its electrons' and holes', whose masses depend strongly on the functional, and whose real carriers often hop as small polarons."}}, "run_times": {"this_property": ["r²SCAN+rVV10 single point with band energies, 5 runs (39 atoms, 96 k-points, spin-polarised): from 31 s (bands at 1 k-point) to 79 s (bands at 320 k-points) on 16 vCPUs (AMD EPYC), summing to 5.0 min.", "BoltzTraP2, band interpolation and Boltzmann transport (39 atoms, 8 bands, 341 irreducible k-points): 4 s on 4 vCPUs (AMD EPYC).", "Together these used 80 vCPU-minutes."]}}